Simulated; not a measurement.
{"formula": "ScPSe3S", "space_group": "P-1", "property": "point defect", "of": {"defect": "interstitial S"}, "method": {"name": "HSE06 supercell at one k-point, with the atoms held where r²SCAN+rVV10 left them after a search in PBEsol, and corrected for its size", "program": "VASP 6.6.1, with our DFT code for the band gap and the permittivities, and pydefect 0.10.1 for the correction"}, "notes": ["Charges from +2 to −2 were calculated, in a supercell of 48 atoms whose images lie 10.5 Å apart. There, at one mean-value k-point, away from Γ, VASP relaxed 16 defect structures with PBEsol, and then, with r²SCAN+rVV10, the best at each charge that the defect held. A relaxation stops, often at its first step in the second functional, once it is predicted to gain under 4 meV more in the first or 8 meV in the second, and that gain is counted. One that runs out of steps may have up to 50 meV left. The size correction (after Kumagai and Oba) uses a static permittivity of 5.7 to 13.4 by axis.", "Only its likeliest places were calculated, so a lower one may have been missed. Only the nearest neighbours are listed, so longer bonds may be left out.", "The remaining notes are on the crystal's structure and ground state.", "The gap in r²SCAN+rVV10 is typically 20 to 30% too narrow, by our tests."], "caution": "Some of these results are doubtful; see the notes after them.", "values": {"host_band_gap_eV": 2.0, "stable_charges": [2, 0], "transition_levels": [{"charges": "+2/0", "above_valence_band_eV": 0.36, "below_conduction_band_eV": 1.64}]}, "structure": {"cell": {"a": 6.499, "b": 6.728, "c": 6.955, "alpha": 84.63, "beta": 89.45, "gamma": 78.54}, "sites": [["Sc", "2i", 0.2114, 0.1869, 0.0653], ["P", "2i", 0.3133, 0.7764, 0.8094], ["Se", "2i", 0.0642, 0.0531, 0.7401], ["Se", "2i", 0.119, 0.5439, 0.787], ["Se", "2i", 0.4127, 0.2636, 0.374], ["S", "2i", 0.4138, 0.7886, 0.0874]], "relaxed_in": "r²SCAN+rVV10", "starting_structure": "a calculated one from the Open Quantum Materials Database"}, "ground_state": {"method": "r²SCAN+rVV10", "program": "our DFT code", "energy_above_hull_meV_per_atom": 5, "magnetic_order": "none"}, "notes_on_the_results": {"notes": ["VASP then ran HSE06 on five of the defect's structures and on the perfect cell, with the atoms held. Those are the states that were stable in r²SCAN or might become so, and the hybrid hasn't tested any other charge. The valence-band top is the perfect cell's highest level, moved by r²SCAN's step from its k-point to the true top, and the gap of 2.0 eV is HSE06's by our DFT code.", "As the Fermi level rises through the gap, the defect's charge goes from +2 to 0. (+2/0) lies 0.36 eV above the valence-band top and 1.64 eV below the conduction-band bottom. It takes more than one electron at once (negative U), and there the charge +1 lies 0.15 eV higher. No negative state was found to be stable in the gap (though the crossing (0/−1) lies only 0.14 eV inside the conduction band).", "Counting from the valence-band top, the study from r²SCAN+rVV10's energies, in the same gap, has (+2/0) at 0.40 eV; (0/−2) at 1.93 eV. Not all of that study's levels are settled.", "At a charge of 0, it has 1 S at 2.04 Å and 1 P at 2.08 Å, and one Se atom has moved 0.8 Å away from it. At a charge of +2, it has 1 S at 2.07 Å and 1 Se at 2.49 Å.", "Not every starting structure settled in the search for a distortion that traps a hole at a charge of −2, so a lower state at a charge of −1 may have been missed."], "on_the_method": {"known_error": "This sort of defect wasn't checked systematically, but donors' levels deeper than 0.1 eV were 0.3 eV from measured ones on average, and anion vacancies' 0.5 eV."}}, "run_times": {"this_property": ["Our DFT code, r²SCAN single point (12 atoms, 36 k-points): 13 s on 4 vCPUs (AMD EPYC).", "Our DFT code, r²SCAN single point (12 atoms, 144 k-points): 13 s on 16 vCPUs (AMD EPYC).", "Our DFT code, r²SCAN single point with band energies (12 atoms, 36 k-points, bands at 101 k-points): 11 s on 16 vCPUs (AMD EPYC).", "Our DFT code, r²SCAN single point with band energies (12 atoms, 36 k-points, bands at 22 k-points): 18 s on 4 vCPUs (AMD EPYC).", "Our DFT code, HSE06 single point with band energies (12 atoms, 60 k-points, bands at 2 k-points): 2.8 min on 32 vCPUs (Intel Xeon).", "Our DFT code, r²SCAN single point with band energies (12 atoms, 72 k-points, bands at 4 k-points): 15 s on 4 vCPUs (AMD EPYC).", "Our DFT code, r²SCAN DFPT Γ-point phonons, permittivity and Born charges with their ground state (12 atoms, 60 k-points, further k-points of its own for the field's response): 69 s on 16 vCPUs (AMD EPYC).", "pydefect, finite-size charge corrections, 19 runs: 2 to 3 s each on 4 vCPUs (AMD EPYC), summing to 42 s.", "Its runs, timed or not, include those on the perfect crystal, and the semilocal search for the defect's structures."]}}